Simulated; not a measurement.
{"formula": "SiTe", "space_group": "R-3m", "property": "band gap", "method": {"name": "HSE06, without phonons or spin–orbit coupling, but for the values that name the coupling", "program": "dft", "known_error": "In our tests HSE06 closed several narrow gaps, of up to 0.3 eV, and an optical one of 0.75 eV. A zero can also be false where the real crystal has a lower symmetry."}, "notes": ["The calculation keeps the crystal's symmetry, so it could miss a gap that needs orbitals or charges to order, or atoms to pair."], "caution": "The crystal's structure or ground state is in some doubt; see the notes after the results.", "structure": {"cell": {"a": 3.863, "c": 23.999}, "sites": [["Si", "6c", 0, 0, 0.1349], ["Te", "6c", 0, 0, 0.4068]], "relaxed_in": "r²SCAN+rVV10", "starting_structure": "a calculated one from the Alexandria database"}, "values": {"band_gap_eV": 0.0, "band_gap_with_spin_orbit_eV": 0.0}, "measured": ["Measured on SiTe (amorphous): optical gap 1.24 eV (mobility edge to mobility edge transition, pump-probe reflectivity)."], "ground_state": {"method": "r²SCAN+rVV10", "program": "dft", "energy_above_hull_meV_per_atom": 135, "band_gap_eV": 0.0, "band_gap_with_spin_orbit_eV": 0.0, "magnetic_order": "none"}, "notes_on_the_results": {"notes": ["The valence and conduction bands overlap, by at least 0.25 eV.", "When HSE06 is made self-consistent with spin–orbit coupling, any gap is still under 0.05 eV.", "The remaining notes are on the crystal's structure and ground state.", "Another structure of this formula, one from Alexandria in space group Cmc2_1, lies 77 meV per atom below the crystal."]}, "run_times": {"this_property": ["HSE06 single point with band energies (4 atoms, 196 k-points, bands at 6 k-points): 8 s on 16 vCPUs (AMD EPYC).", "HSE06+SOC single point with band energies (4 atoms, 196 k-points, bands at 1 k-point): 30 s on 16 vCPUs (AMD EPYC).", "Together these used 10 vCPU-minutes."]}}